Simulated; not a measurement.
{"formula": "Mg6AlS8", "space_group": "Fm-3m", "property": "orbital make-up of the electronic states", "method": {"name": "r²SCAN, with Löwdin's projections of the states", "program": "our DFT code", "known_error": "In our tests on 61 crystals, our DFT code and VASP agreed within 0.05 eV on a centre and 1 point on a share nine times in ten, but another choice of orbitals often changes a share by 10 to 60% of itself, and typically moves a centre by 0.1 eV, or by 0.3 for an early metal's d and 0.7 for a metal's p."}, "notes": ["Our DFT code projects the states on free atoms' orbitals, made orthogonal by Löwdin's method, and our own script averages over energy, so counts and shares are approximate.", "A shell's centre is the mean energy of the middle 80% of its filled states, over all its element's atoms, and its marks are the means around their 10% and 90% points. Its count includes its share of the bonds, so a formally empty shell has one too.", "Energies are from the Fermi level, and states are counted down to −17 eV. A shell may have gaps between its marks, so its centre is a mean and needn't be a level. Weight in a distant band can pull a mark far out, and the centre too.", "Densities of states are of both spins, and are converged to about 5%, except beside narrow peaks and in dips. Those at the Fermi level are averaged over about 0.1 eV, so beside a steep edge they take in its tail.", "The rest of the states lies in shells that aren't named, such as most elements' outer s, or in no orbital, as between the atoms. Most metals' empty p shells aren't projected on, so their neighbours' counts and shares take in part of that weight."], "values": {"filled_shells": {"Al 3p": {"electrons_per_atom": 1.8, "centre_eV": null, "lower_mark_eV": null, "upper_mark_eV": -1.5}, "S 3p": {"electrons_per_atom": 5.2, "centre_eV": -1.9, "lower_mark_eV": -4.0, "upper_mark_eV": -0.3}}, "states_at_the_fermi_level_per_eV_per_atom": 0.54, "mean_states_per_eV_per_atom_in_ranges_from_the_fermi_level": {"−1.5 to 0 eV": 0.9, "−0.3 to 0 eV": 0.86, "0 to 0.3 eV": 0.23, "0 to 1.5 eV": 0.046}, "shares_at_the_fermi_level_percent": {"S 3p": 97, "Al 3p": 1, "the rest": 2}, "states_at_the_fermi_level_per_eV_per_atom_of_its_element": {"Al 3p": 0.075, "S 3p": 0.97}}, "structure": {"cell": {"a": 10.326}, "sites": [["Mg", "24d", 0, 0.25, 0.25], ["Al", "4a", 0, 0, 0], ["S", "8c", 0.25, 0.25, 0.25], ["S", "24e", 0.2362, 0, 0]], "relaxed_in": "r²SCAN", "starting_structure": "a calculated one from the Alexandria database"}, "ground_state": {"method": "r²SCAN", "program": "our DFT code", "energy_above_hull_meV_per_atom": 86, "magnetic_order": "none"}, "notes_on_the_results": {"notes": ["Part of Al 3p lies far down, among the s bands, which pull its lower mark down to −12.0 eV, and can pull its centre too, which comes out at −6.80 eV, so neither is given as a value.", "Within 1.5 eV of the Fermi level the density of states, per eV and atom and averaged over about 0.1 eV, is highest (1.15) at −0.75 eV. It stays above half of that from −1.93 to −0.03 eV, which reaches beyond those 1.5 eV. Within 1.5 eV of the Fermi level it is lowest (0.000) at the upper end of that range.", "The remaining notes are on the crystal's structure and ground state.", "The ground state's Fermi level lies about 0.2 eV below a gap of about 3.5 eV, with 1 hole between them for every 15 atoms."]}, "run_times": {"this_property": ["Our DFT code, r²SCAN single point with density of states (15 atoms, 6×6×6 k-mesh, 11×11×11 k-mesh for the density of states): 10 s on 16 vCPUs (AMD EPYC)."]}}